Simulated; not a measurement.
{"material": "amorphous SiO₂/largely crystalline HfO₂ with an oxide layer of 75% Ti and 25% Tc", "family": "dipole layers between amorphous silica and largely crystalline hafnia", "design": {"dopant": "Tc", "codopant": "Ti", "share": 75}, "added_cations_1e14_per_cm2": {"Tc": 1.81, "Ti": 5.44}, "method": "Learned potentials made this structure. NEP89 quenched the two films, and PET-MAD relaxed them, and then, with every mass set to 25 u, melted the middle of the stack at 5000 K, held it at 3200 K for 4.5 ps, cooled it to 1400 K in 9 ps and then to 100 K, and relaxed it. r²SCAN at 500 eV (PAW, Γ point, dipole correction) then relaxed it for up to 12 steps, towards 0.12 eV/Å. Atoms tagged 0 stayed where the potentials put them, and those tagged 2 moved as one body. The undoped stacks' and crystalline oxides' values were calculated beforehand in the DFT code, with the same PAW files. A threshold shift is the vacuum step of a blank, which is the same stack with a layer of HfO₂, less this stack's. In trials with Tc alone, no chain of bonds joined the silica to the hafnia in 8 of 11 cells. The shift of such a cell is that of two separate faces with the oxide between them, and not of a bonded gate stack.", "check_against_measurements": "This method missed its check: for six elements, differences between mean shifts were 0.32 V off, where 0.25 was allowed and predicting no change gives 0.44. That supports a large change's direction, and not its size. The other quantities are unchecked. No measured shift was compared for Tc. Measured with Ti alone, in other stacks: about +0.25 V for 1 nm of its oxide (Maeng et al., Applied Physics Letters 96, 082905, 2010).", "limits": "There is no silicon channel, gate metal or fixed charge, and the layer was put at the interface by hand. The potentials have no explicit long-range electrostatics. PET-MAD's energies favour large dipoles more than r²SCAN's do, so it probably exaggerates differences between layers. The slab's free faces can set its gap. The melt's height is fixed by an assumed volume for each oxide, which the added thickness mostly repeats.", "note": "This is one small glass. Its step scatters from glass to glass by 0.6 to 1.2 V, depending on the layer, so only the mean of many is a prediction. A state's shares are as the DFT code divides it among the atoms, and another division would give other shares.", "zero_of_the_shifts": "The blank only adds HfO₂ to HfO₂, which should shift nothing, yet its vacuum step lies 0.26 ± 0.05 V from that of the stack with no layer, for an unknown cause. So the zero of these shifts is unsure by about that much, and those from the blank were mostly more negative than the measured ones.", "threshold_shift_of_all_cells_V": {"mean": -0.349, "standard_error": 0.079, "cells": 114, "mean_from_the_stack_with_no_layer": -0.101}, "r2SCAN": {"vacuum_step_hafnia_less_silica_eV": 0.645, "slab_gap_eV": 0.423, "highest_filled_state_shares": {"Si": 0.0, "O": 0.95, "Hf": 0.05, "Ti": 0.0, "Tc": 0.0}, "lowest_empty_state_shares": {"Si": 0.0, "O": 0.49, "Hf": 0.01, "Ti": 0.02, "Tc": 0.48}, "threshold_shift_V": -2.44, "largest_force_left_eV_per_angstrom": 2.845, "dopants": {"Tc": {"effective_coordination_number": 3.92, "oxygen_bond_angstrom": 1.738, "share_of_its_oxygens_on_Si": 0.0, "share_of_its_oxygens_on_Hf": 0.12}, "Ti": {"effective_coordination_number": 4.03, "oxygen_bond_angstrom": 1.847, "share_of_its_oxygens_on_Si": 0.3, "share_of_its_oxygens_on_Hf": 0.57}}, "Si_O_Si_bridges": 42, "oxygens_on_one_Si": 11, "O_O_bonds": 0}, "structure_from_the_learned_potentials": {"cell_angstrom": [10.5, 10.5, 30.0], "elements": "Si O O Si O O Si O O O O O O O O O O O Si Si O Si O O O O Si Si O O Si O O Si Si O Si O Si Si O O O O Si Si O O O O O O O Si Si O O O Si Si Si O O Si O O O Si O O O Si O O O O Hf O O O O Hf O O O O Hf O O O O O O Hf O Hf O O Hf O O O O Hf Hf Hf Hf Hf O Hf Hf Hf Hf O Hf Hf Hf O Hf O O O O Hf O Hf O O O O O O O O O O Hf O O Hf O Hf O O Ti O O Tc Ti Ti O O Ti O Tc Ti O O O O O O O O Ti O O O O O O", "tags": "001001101000110110010000100110111011001001111000011011011100100101110101111211211112112222121222212212221121211121221122111221112212122211222112111111111111111111111111111", "positions_angstrom": [[9.808, 4.388, 6.168], [6.827, 3.411, 7.962], [2.546, 7.023, 11.881], [0.954, 9.727, 6.615], [6.502, 7.398, 5.619], [6.214, 4.126, 10.521], [3.452, 4.832, 9.616], [2.878, 5.903, 8.524], [9.346, 9.058, 11.782], [0.759, 0.532, 5.63], [5.803, 4.938, 6.171], [9.678, 7.114, 7.623], [7.892, 4.166, 12.426], [4.613, 0.07, 11.294], [9.866, 4.404, 7.782], [3.096, 8.325, 9.462], [10.325, 3.839, 12.938], [4.779, 7.23, 7.456], [6.358, 0.833, 6.603], [8.754, 10.492, 11.256], [8.28, 4.0, 5.774], [10.03, 7.358, 6.06], [0.396, 3.266, 5.675], [7.738, 0.859, 7.502], [6.061, 2.188, 12.277], [0.888, 8.255, 5.934], [6.811, 3.658, 6.365], [9.635, 7.621, 11.086], [2.065, 9.639, 11.234], [4.859, 0.7, 7.319], [0.16, 4.213, 9.153], [5.536, 6.469, 16.42], [7.903, 0.866, 14.258], [3.263, 0.778, 7.754], [5.796, 3.255, 9.21], [3.326, 4.502, 11.231], [3.914, 7.117, 8.799], [10.159, 9.804, 7.637], [5.939, 0.98, 11.168], [6.037, 6.415, 6.814], [4.265, 3.652, 8.78], [3.29, 2.062, 14.459], [5.945, 1.706, 9.718], [1.659, 3.973, 9.383], [6.341, 3.795, 12.095], [0.844, 1.93, 6.48], [7.196, 6.24, 7.973], [6.655, 10.052, 5.622], [10.175, 5.834, 5.493], [2.56, 1.432, 12.04], [8.478, 7.471, 9.959], [2.39, 1.992, 7.043], [0.578, 7.656, 10.35], [3.059, 0.384, 10.905], [7.415, 8.677, 6.016], [9.326, 1.216, 12.093], [9.64, 4.339, 10.369], [3.051, 0.89, 9.367], [9.21, 0.554, 8.149], [8.287, 7.394, 8.391], [2.466, 0.954, 13.605], [6.299, 2.237, 5.758], [8.869, 8.301, 5.372], [2.097, 8.096, 10.759], [10.222, 1.77, 7.68], [4.182, 6.917, 13.953], [0.909, 1.03, 14.071], [9.364, 4.697, 11.973], [7.6, 8.695, 7.659], [9.112, 0.333, 9.718], [2.43, 9.941, 7.283], [2.736, 3.464, 15.104], [8.236, 5.445, 18.906], [0.277, 6.632, 14.873], [2.424, 3.024, 20.856], [6.286, 9.075, 24.617], [9.868, 4.447, 19.346], [8.177, 9.398, 16.151], [2.788, 9.078, 24.619], [8.008, 8.266, 18.904], [9.847, 8.01, 20.539], [9.838, 2.105, 13.746], [3.65, 8.511, 16.3], [4.532, 6.672, 22.614], [5.893, 9.311, 14.494], [4.691, 8.172, 18.734], [4.53, 2.674, 24.19], [9.784, 6.636, 24.575], [1.034, 9.397, 22.805], [2.784, 3.823, 24.628], [6.282, 5.539, 20.952], [6.282, 1.381, 24.561], [6.577, 0.163, 20.973], [2.784, 0.012, 23.085], [1.026, 1.426, 22.605], [6.286, 0.012, 23.088], [4.53, 1.422, 22.605], [3.985, 2.946, 18.453], [9.785, 0.016, 23.091], [9.786, 9.08, 24.623], [9.757, 5.559, 21.026], [4.535, 9.395, 22.799], [8.034, 1.425, 22.609], [4.536, 7.928, 24.195], [9.73, 9.439, 19.085], [8.047, 1.543, 20.443], [1.032, 2.674, 24.195], [2.713, 4.246, 19.38], [6.279, 3.823, 24.618], [3.079, 9.561, 19.363], [8.001, 6.763, 20.427], [1.175, 7.119, 20.558], [8.037, 7.928, 24.196], [0.318, 0.668, 18.057], [6.282, 5.263, 23.094], [2.783, 5.264, 23.101], [4.682, 6.725, 20.526], [9.091, 2.912, 18.103], [1.035, 7.93, 24.2], [9.782, 1.384, 24.566], [6.192, 0.774, 16.505], [2.452, 0.282, 20.723], [4.083, 5.727, 18.76], [9.784, 5.266, 23.102], [8.038, 6.674, 22.613], [6.424, 9.503, 19.376], [9.848, 0.218, 20.768], [6.564, 2.52, 19.493], [8.035, 4.148, 22.808], [8.038, 9.397, 22.803], [3.04, 8.115, 20.726], [2.784, 6.635, 24.571], [2.856, 5.596, 20.988], [2.78, 1.381, 24.556], [1.033, 4.15, 22.813], [6.287, 6.632, 24.566], [5.731, 4.842, 15.312], [1.075, 5.668, 19.144], [4.53, 4.145, 22.803], [8.032, 2.677, 24.195], [9.782, 3.825, 24.627], [1.002, 1.743, 20.522], [9.694, 2.832, 20.642], [1.03, 6.677, 22.618], [8.219, 3.817, 16.599], [6.277, 8.032, 20.737], [2.456, 4.572, 13.896], [7.051, 10.346, 15.348], [5.455, 2.074, 18.196], [4.086, 8.597, 14.575], [4.65, 6.181, 9.932], [10.069, 5.002, 16.994], [0.182, 2.259, 17.238], [1.288, 8.758, 19.028], [0.478, 6.448, 16.517], [4.133, 6.973, 17.344], [10.241, 7.804, 17.246], [1.052, 3.097, 18.729], [7.141, 10.426, 11.366], [1.465, 3.057, 16.035], [3.094, 9.971, 13.874], [9.297, 2.545, 15.694], [9.511, 6.32, 12.061], [8.054, 0.244, 18.866], [3.397, 5.569, 12.694], [5.414, 4.608, 13.199], [6.426, 3.362, 16.736], [4.82, 0.267, 18.73], [3.977, 4.125, 15.888], [2.214, 6.362, 16.804], [7.76, 4.963, 15.311]]}, "structure_after_r2SCAN": {"cell_angstrom": [10.5, 10.5, 30.0], "elements": "Si O O Si O O Si O O O O O O O O O O O Si Si O Si O O O O Si Si O O Si O O Si Si O Si O Si Si O O O O Si Si O O O O O O O Si Si O O O Si Si Si O O Si O O O Si O O O Si O O O O Hf O O O O Hf O O O O Hf O O O O O O Hf O Hf O O Hf O O O O Hf Hf Hf Hf Hf O Hf Hf Hf Hf O Hf Hf Hf O Hf O O O O Hf O Hf O O O O O O O O O O Hf O O Hf O Hf O O Ti O O Tc Ti Ti O O Ti O Tc Ti O O O O O O O O Ti O O O O O O", "tags": "001001101000110110010000100110111011001001111000011011011100100101110101111211211112112222121222212212221121211121221122111221112212122211222112111111111111111111111111111", "positions_angstrom": [[9.808, 4.388, 6.168], [6.827, 3.411, 7.962], [2.716, 7.523, 11.743], [0.954, 9.727, 6.615], [6.502, 7.398, 5.619], [6.372, 4.31, 10.383], [3.043, 4.532, 9.357], [2.878, 5.903, 8.524], [9.306, 9.218, 11.759], [0.759, 0.532, 5.63], [5.803, 4.938, 6.171], [9.678, 7.114, 7.623], [8.068, 4.191, 12.386], [4.535, 0.372, 11.369], [9.866, 4.404, 7.782], [2.973, 8.369, 9.231], [10.58, 4.164, 12.882], [4.779, 7.23, 7.456], [6.358, 0.833, 6.603], [8.742, 10.691, 11.322], [8.28, 4.0, 5.774], [10.03, 7.358, 6.06], [0.396, 3.266, 5.675], [7.738, 0.859, 7.502], [6.043, 2.505, 12.26], [0.888, 8.255, 5.934], [6.811, 3.658, 6.365], [9.638, 7.807, 11.068], [1.998, 9.933, 11.006], [4.859, 0.7, 7.319], [0.09, 4.121, 9.135], [5.974, 7.496, 16.28], [7.943, 1.743, 14.623], [3.263, 0.778, 7.754], [5.819, 3.338, 9.213], [3.135, 4.761, 10.956], [3.914, 7.117, 8.799], [10.159, 9.804, 7.637], [5.908, 1.2, 11.25], [6.037, 6.415, 6.814], [4.265, 3.652, 8.78], [3.371, 2.79, 14.075], [5.941, 1.821, 9.745], [1.59, 3.752, 9.123], [6.48, 4.074, 11.98], [0.844, 1.93, 6.48], [7.196, 6.24, 7.973], [6.655, 10.052, 5.622], [10.175, 5.834, 5.493], [2.401, 1.866, 11.81], [8.484, 7.531, 9.949], [2.39, 1.992, 7.043], [0.572, 7.842, 10.335], [3.002, 0.678, 10.89], [7.415, 8.677, 6.016], [9.285, 1.343, 12.291], [9.754, 4.469, 10.397], [3.103, 1.06, 9.319], [9.21, 0.554, 8.149], [8.287, 7.394, 8.391], [2.452, 1.606, 13.458], [6.299, 2.237, 5.758], [8.869, 8.301, 5.372], [2.08, 8.386, 10.6], [10.222, 1.77, 7.68], [4.768, 7.625, 13.654], [0.982, 1.623, 14.147], [9.482, 4.921, 12.0], [7.6, 8.695, 7.659], [9.142, 0.516, 9.75], [2.43, 9.941, 7.283], [3.173, 4.289, 14.697], [8.739, 7.379, 18.764], [2.048, 7.935, 14.438], [2.784, 4.904, 20.602], [6.746, 10.93, 24.499], [10.296, 6.302, 19.126], [6.985, 10.558, 16.718], [3.248, 10.933, 24.501], [8.593, 10.114, 18.828], [10.322, 9.875, 20.571], [9.844, 2.581, 13.806], [4.15, 9.54, 15.882], [4.993, 8.528, 22.497], [5.866, 10.354, 13.915], [5.132, 9.882, 18.492], [4.991, 4.53, 24.073], [10.244, 8.491, 24.458], [1.495, 11.252, 22.688], [3.244, 5.678, 24.51], [6.783, 7.401, 20.864], [6.742, 3.237, 24.444], [7.009, 1.932, 20.8], [3.245, 1.867, 22.967], [1.487, 3.282, 22.488], [6.747, 1.868, 22.971], [4.99, 3.277, 22.487], [4.309, 4.782, 18.232], [10.246, 1.872, 22.974], [10.246, 10.935, 24.506], [10.273, 7.392, 20.877], [4.996, 11.25, 22.682], [8.495, 3.281, 22.492], [4.996, 9.784, 24.077], [10.21, 11.32, 19.159], [8.378, 3.393, 20.361], [1.492, 4.53, 24.078], [3.136, 6.15, 19.175], [6.739, 5.678, 24.5], [3.488, 11.32, 19.232], [8.497, 8.587, 20.318], [1.595, 8.905, 20.447], [8.497, 9.784, 24.078], [0.842, 2.544, 18.267], [6.743, 7.118, 22.977], [3.243, 7.119, 22.983], [5.174, 8.558, 20.452], [9.608, 4.871, 17.69], [1.495, 9.786, 24.083], [10.243, 3.239, 24.448], [5.31, 1.998, 15.732], [2.902, 2.111, 20.536], [4.818, 7.356, 18.809], [10.245, 7.121, 22.984], [8.498, 8.53, 22.496], [6.93, 11.274, 19.155], [10.285, 2.086, 20.759], [6.904, 4.374, 19.515], [8.495, 6.004, 22.691], [8.499, 11.253, 22.685], [3.48, 9.931, 20.58], [3.245, 8.491, 24.454], [3.258, 7.462, 20.835], [3.241, 3.236, 24.439], [1.494, 6.005, 22.696], [6.748, 8.488, 24.448], [5.868, 6.08, 14.856], [1.488, 7.541, 18.926], [4.99, 6.001, 22.686], [8.493, 4.532, 24.078], [10.242, 5.681, 24.51], [1.411, 3.568, 20.35], [10.082, 4.648, 20.322], [1.491, 8.532, 22.5], [8.451, 4.779, 16.188], [6.756, 9.853, 20.524], [2.991, 5.356, 13.474], [6.514, 11.405, 15.244], [5.77, 3.836, 18.238], [4.257, 9.303, 14.141], [4.747, 6.689, 10.125], [10.936, 6.568, 16.238], [0.717, 3.937, 17.13], [1.671, 10.543, 18.874], [1.644, 7.777, 16.09], [4.85, 8.387, 17.284], [11.493, 9.262, 16.536], [1.492, 5.022, 18.386], [7.105, 10.634, 11.426], [1.974, 4.168, 15.797], [3.09, 10.628, 13.616], [9.673, 3.458, 15.621], [9.524, 6.53, 12.07], [8.543, 2.115, 18.756], [3.817, 6.119, 11.995], [5.65, 5.212, 12.786], [6.844, 4.277, 16.683], [5.28, 2.011, 18.524], [4.574, 4.791, 15.347], [3.189, 7.313, 16.89], [7.866, 5.856, 14.864]]}, "run_times": ["melt and quench of 2 cells with the learned potential PET-MAD, 64 runs (171 atoms): 2,274 to 5,690 s each on 4 vCPUs (AMD EPYC, Intel Xeon).", "r²SCAN relaxation, 128 runs (171 atoms): 137 to 883 s each on 16 vCPUs (AMD EPYC, Intel Xeon).", "HSE06 single point, 3 runs (171 atoms): 1,009 to 1,162 s each on 16 vCPUs (AMD EPYC)."]}